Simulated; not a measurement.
{"formula": "CaIn5O8", "space_group": "F-43m", "property": "relaxed structure and formation energy", "method": {"name": "r²SCAN", "program": "dft", "known_error": "On oxides and halides in our tests, it missed measured formation enthalpies by 0.07 eV per atom and volumes by 1% on average. Its competing phases and elements may have used any of our builds. Put on one zero, their energies agreed within 0.13 meV per atom in nine of ten, but about one magnetic run in fifty ended in another state."}, "notes": ["A learned potential took the relaxation's first steps, and DFT finished it. No distortion of lower symmetry was looked for, except any that an order of spins or orbitals brings, so the crystal may be unstable against one.", "The hull is built from a list of measured and predicted phases of these elements, in the same method. Most of those were relaxed by a learned potential and then loosely by DFT, which in a few left the potential's cell as it was.", "The states at the Fermi level are averaged over about 0.1 eV.", "A label such as In1 counts that element's sites, in the structure's order.", "The formation energy is relative to fcc Ca, tetragonal In and O₂ molecules.", "Our list of phases has no other structure of this formula, so none was compared."], "structure": {"cell": {"a": 9.276}, "sites": [["Ca", "4a", 0, 0, 0], ["In", "4c", 0.25, 0.25, 0.25], ["In", "16e", 0.6262, 0.6262, 0.6262], ["O", "16e", 0.386, 0.386, 0.386], ["O", "16e", 0.8608, 0.8608, 0.8608]], "relaxed_in": "r²SCAN", "before_relaxation": {"source": "a calculated one from the Alexandria database", "space_group": "F-43m", "cell": {"a": 9.395}, "sites": [["Ca", "4a", 0, 0, 0], ["In", "4c", 0.25, 0.25, 0.25], ["In", "16e", 0.6263, 0.6263, 0.6263], ["O", "16e", 0.386, 0.386, 0.386], ["O", "16e", 0.8613, 0.8613, 0.8613]]}}, "values": {"formation_energy_eV_per_atom": -1.959, "energy_above_hull_meV_per_atom": 56, "cohesive_energy_eV_per_atom": 4.59, "band_gap_eV": 0.0, "states_at_fermi_level_per_eV_per_atom": 0.09, "unenhanced_sommerfeld_coefficient_mJ_per_K2_per_mol_of_atoms": 0.22, "density_g_per_cm3": 6.18, "volume_Å3_per_atom": 14.25, "magnetic_order": "none", "dimensions_of_bonding": 3, "is_polar": false, "nearest_neighbours_Å": {"In–O": 2.18, "Ca–O": 2.24}, "neighbours": {"Ca": "4 O at 2.24 Å [CaO₄ tetrahedron]", "In1": "4 O at 2.18 Å [InO₄ tetrahedron]", "In2": "6 O (3 at 2.18 and 3 at 2.23 Å) [InO₆ octahedron, angles 83 to 96°]", "O1": "4 In (1 at 2.18 and 3 at 2.23 Å)", "O2": "3 In at 2.18 Å and 1 Ca at 2.24 Å"}, "shortest_distances_of_other_pairs_Å": {"In–In": 3.25, "Ca–In": 3.84}, "lowest_mixture_of_other_formulas": [{"formula": "CaIn2O4", "space_group": "Pnma", "share_of_atoms": 0.5, "formation_energy_eV_per_atom": -2.264, "structure_is_by_analogy": true}, {"formula": "In2O3", "space_group": "Ia-3", "share_of_atoms": 0.357, "formation_energy_eV_per_atom": -1.851, "structure_is_from": "the Materials Project"}, {"formula": "InO", "space_group": "I4/mmm", "share_of_atoms": 0.143, "formation_energy_eV_per_atom": -1.547, "structure_is_from": "Alexandria"}], "energy_above_that_mixture_meV_per_atom": 56}, "notes_on_the_results": {"notes": ["Through its 4 O, Ca shares corners with 12 In. Through its 4 O, In1 shares corners with 12 In (In–O–In 121°). Through its 6 O, In2 shares edges with 6 In, and corners with 3 Ca and 3 In (In–O–In 121°).", "The relaxed crystal is itself among the listed phases, one from Alexandria.", "No moments survive from a start with parallel spins.", "Its Fermi level lies about 2.3 eV above a gap of about 1.2 eV, with 1 electron between them for every 14 atoms, and about 0.7 eV below a gap of about 0.4 eV, with 1 hole between them for every 14 atoms."]}, "run_times": {"relaxation_and_ground_state": ["The learned potential PET-MAD, first guess at the structure, which DFT may not use (14 atoms): 14 s on 4 vCPUs (AMD EPYC).", "r²SCAN single point, 4 runs (14 atoms): from 4 s (5×5×5 k-mesh, light settings) to 30 s (432 k-points) on 4 vCPUs, summing to 53 s.", "r²SCAN relaxation (14 atoms, 6×6×6 k-mesh, 5 steps): 16 s on 4 vCPUs (Intel Xeon 6975P-C).", "r²SCAN single point with band energies (14 atoms, 6×6×6 k-mesh, bands at 45 k-points): 19 s on 4 vCPUs (Intel Xeon 6975P-C).", "Together these used 6.8 vCPU-minutes."]}}